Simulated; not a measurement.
{"film": "amorphous In–Ga–Zn oxide (In:Ga:Zn = 2:1:1)", "defect": "an oxygen vacancy", "method": "Plane-wave PAW DFT in VASP 6.6.1, with the potentials In_d, Ga_d_GW, Zn, O and H, at 450 eV, in a periodic amorphous cell of about 72 metal atoms, made self-consistent at the one k-point (¼, ¼, ¼). Each run begins with a rough one in PBEsol, which in a charged cell gives a BRMIX warning, as it starts from neutral atoms. Every run is a single point at a structure that r²SCAN relaxed in our DFT code, in a cell that a learned potential had quenched. A defect's structure is a minimum from a search about one site. It needn't be the lowest there, nor its charge the stable one. The cell has one defect for about 100 O, and a uniform background cancels any charge. Its O are matched to the perfect film's by the least movement, which also names any vacant site, and a distance from the defect is from the nearest of that site and its H. r²SCAN and LAK are meta-GGAs, and HSE06 is a screened hybrid. A shift is a core electron's binding energy, as XPS sees it, less its element's mean in the perfect cell. An initial-state shift has no hole, and is that of the depth of r²SCAN's 1s level, for the metals too. A shift with the hole comes from the cost in total energy of taking an electron from one atom's O 1s, In 3d, Ga 2p or Zn 2p shell and out of the cell, while the valence electrons relax, without spin, and the atoms and the other core electrons are held. That cost less the 1s level's depth is set against its mean over eight O, or two atoms of that metal, drawn at random from the perfect cell, and the difference is added to the initial-state shift. A defect's cell is aligned with the perfect one on the levels of the half of the atoms that lie furthest from the defect. The atoms described are any hydroxyl's O, the nearest metal to any H on metal and, where electrons are trapped, the nearby metal or pair of metals whose spheres gain most s electrons in r²SCAN. Beside an H, those must also match the metals that hold the electrons in our DFT code. If that leaves no O or no metal, the most changed one is added, which is that within 4 Å whose 1s level the defect moves most, up or down. In, Ga and Zn count as bonded to O within 2.65, 2.35 and 2.5 Å, and to H within 2.45, 2.2 and 2.25, and H to O within 1.3.", "film's_making": "The film is modelled by 8 cubic, periodic and stoichiometric cells of 171 atoms, with no surface and no hydrogen of their own. A learned potential cooled each from a melt, at 10 K/ps from 1,900 to 700 K, at no pressure. r²SCAN relaxed the cells to zero pressure, though a cube keeps a shear stress of about 1 GPa, and aged them: it put a vacancy (neutral, and +2) or a proton at each O, or a hydride beside each metal atom, relaxed, undid that and relaxed again, and kept any form that was over 0.04 eV lower with no O–O or metal–metal bond. A wider search can still find lower ones. A sputtered or ALD film isn't made so, and its structure may differ.", "known_errors": "An initial-state shift can have the wrong sign beside a defect: in our first 450 or so defects, r²SCAN's hole added 0.4 to 1.0 eV at a hydroxyl, and took 0.3 to 1.0 eV from a metal with trapped electrons, 0.2 ± 0.1 from a hydride's metal and 0.1 ± 0.2 from an O beside a vacancy. Beside a charged defect that was alone, with no free carriers, the shifts would be roughly 0.2 eV higher for each positive charge and lower for each negative one, which can be 100% of them, and that isn't added. The few drawn atoms leave the zero of the shifts with a hole unsure by about 0.04 eV, or 8% of a shift of 0.5 eV. In five defects' cells, a cutoff of 600 eV or four k-points moved r²SCAN's shifts by at most 0.01 eV, or 2% of their mean size. Between gases, such shifts were within about 5% of those of PySCF with all electrons, though each metal had only two or three gases. No larger cell was tried, and no second code has repeated a film.", "lab_check": "Against hydroxyls' measured O 1s shifts in eight crystalline hydroxides and oxyhydroxides, r²SCAN's were 14% (0.16 eV) off on average, mostly too small, which passes our bar of 25%. LAK's and HSE06's were 12% off. In amorphous InGaZnO₄, ZnGa₂O₄ and ZnAl₂O₄, seven separations of O 1s from a metal's line, less the same in that metal's own oxide, were 92% (0.23 eV) off in r²SCAN, which misses that bar, though the sources themselves scatter by 0.1 to 0.3 eV. The shifts of metal–metal bonds in GaSe and InSe had the right sign and were 33% too small, but are too few for a test. No shift at a vacancy or a hydride was checked.", "series": "XPS shifts: oxygen vacancies in amorphous In–Ga–Zn oxide (In:Ga:Zn = 2:1:1)", "cell": {"name": "cell 4, site 132", "atoms_with_no_defect": "In36 Ga18 Zn18 O99", "side_Å": 13.0, "film's_density_g/cm³": 6.1}, "charge": "0", "metals_about_the_vacant_site_in_the_perfect_film": "In2Zn2", "atoms_within_4_Å_of_the_defect_or_described_below,_by_their_numbers_in_this_cell,_xyz_in_Å": "the vacant site: 0.00 0.00 0.00; In 10: 1.06 -0.48 0.49; In 34: -0.83 -0.35 -1.59; Zn 59: -0.75 1.97 0.81; O 163: -0.31 -1.19 2.02; Zn 67: -2.17 -0.23 1.57; O 137: -2.75 0.18 -0.21; O 165: -1.18 2.50 -0.93; O 134: 2.44 0.72 1.47; O 108: 0.08 -2.32 -1.91; O 116: 2.09 -2.25 0.27; O 93: -1.98 -2.39 -0.15; O 120: -1.60 1.35 2.39; O 111: 0.35 0.78 -3.22; O 113: 1.92 2.64 -0.93; Ga 38: -1.34 -2.72 1.65; O 103: 0.47 3.26 1.54; In 31: 0.46 2.91 -2.32; Zn 57: -0.29 -0.34 3.82; O 83: -2.32 0.05 -3.10; Ga 52: 1.74 -3.43 -1.10", "about_this_form": ["The perfect film here is a lower form of the cell, to which the search for this defect led, though the drawn atoms are the first form's.", "The film doesn't go back once this defect is undone, so its changes include a lasting rearrangement."], "atoms": [{"line": "O 1s of atom 113", "is": "the most changed O within 4 Å", "neighbours_(and_how_many_O_each_metal_has)": "Zn at 1.92 Å (4 O), In at 2.03 Å (6 O), In at 2.13 Å (6 O)", "from_the_defect_Å": 3.4, "in_the_perfect_film": "Zn at 1.96 Å (4 O), Zn at 1.99 Å (4 O), In at 2.15 Å (6 O), In at 2.16 Å (6 O)", "moved_from_there_Å": 0.11, "initial-state_shift_in_r²SCAN_eV": -0.71, "of_which_the_change_from_the_perfect_film_eV": -0.51, "shift_with_the_hole_eV": {"r²SCAN": -0.72, "LAK": -0.72, "HSE06": -0.75}}, {"line": "In 3d of atom 10", "is": "a metal with a share of the trapped electrons", "neighbours": "O at 2.06, 2.08 and 2.18 Å; nearest metal In at 2.81 Å", "from_the_defect_Å": 1.26, "in_the_perfect_film": "O at 2.00, 2.07, 2.08, 2.14 and 2.24 Å; nearest metal Zn at 3.15 Å", "moved_from_there_Å": 1.0, "s_electrons_gained_in_r²SCAN": 0.14, "initial-state_shift_in_r²SCAN_eV": 0.27, "of_which_the_change_from_the_perfect_film_eV": 0.37, "shift_with_the_hole_eV": {"r²SCAN": -0.24, "LAK": -0.29, "HSE06": -0.23}}, {"line": "In 3d of atom 34", "is": "a metal with a share of the trapped electrons", "neighbours": "O at 2.15, 2.20, 2.31 and 2.42 Å; nearest metal In at 2.81 Å", "from_the_defect_Å": 1.83, "in_the_perfect_film": "O at 2.08, 2.09, 2.09 and 2.11 Å; nearest metal Zn at 3.22 Å", "moved_from_there_Å": 0.39, "s_electrons_gained_in_r²SCAN": 0.08, "initial-state_shift_in_r²SCAN_eV": 0.68, "of_which_the_change_from_the_perfect_film_eV": 0.36, "shift_with_the_hole_eV": {"r²SCAN": 0.15, "LAK": 0.16, "HSE06": 0.13}}], "other_atoms_within_4_Å": {"columns": "the atom (and its neighbours), its distance from the defect in Å, its initial-state shift in r²SCAN, and the change in that from the perfect film, in eV", "rows": ["Zn 59 (3 O, was 4 O) 2.26 0.68 0.76", "O 163 (InGaZn2) 2.36 0.46 -0.12", "Zn 67 (4 O) 2.69 0.60 0.08", "O 137 (In3Zn, was In2Zn) 2.76 0.28 0.47", "O 165 (In2Zn) 2.91 -0.13 0.38", "O 134 (In4) 2.94 0.06 -0.01", "O 108 (In2Ga2) 3.01 -0.33 -0.18", "O 116 (InGa2) 3.08 -0.16 -0.12", "O 93 (InGa2) 3.10 0.41 0.05", "O 120 (InZn2, was In2Zn2) 3.18 -0.04 -0.27", "O 111 (In2Ga2, was In2Ga) 3.33 0.38 0.43", "Ga 38 (4 O) 3.45 0.56 0.41", "O 103 (In2Zn2) 3.63 0.15 -0.03", "In 31 (6 O) 3.75 -0.33 -0.08", "Zn 57 (4 O) 3.84 0.16 0.15", "O 83 (In2Ga) 3.87 0.09 -0.13", "Ga 52 (5 O) 4.00 -0.03 -0.08"]}, "initial-state_shifts_in_r²SCAN_of_the_cell's_98_O": {"mean_change_from_the_perfect_film_of_the_12_within_4_Å_eV": 0.0, "greatest_eV": {"here": 0.76, "at_the_same_sites_in_the_perfect_film": 0.79}, "number_over_+0.8_eV": {"here": 0, "at_the_same_sites_in_the_perfect_film": 0}}, "mean_seconds_for_one_hole_on_16_vCPUs,_with_the_last_two_starting_from_r²SCAN's_orbitals": {"the start in PBEsol": 240, "r²SCAN": 408, "LAK": 582, "HSE06": 2598}, "run_times": ["r²SCAN ground state, with core levels and field gradients, in VASP, 2 runs (170 to 171 atoms): 451 to 461 s each on 16 vCPUs (AMD EPYC, Intel Xeon).", "single points with a core hole in r²SCAN, then LAK, then HSE06, in VASP, 3 runs (170 atoms): 3,013 to 4,264 s each on 16 vCPUs (AMD EPYC).", "LAK ground state, with core levels and field gradients, in VASP (170 atoms): 1,077 s on 16 vCPUs (Intel Xeon).", "HSE06 ground state, with core levels and field gradients, in VASP (170 atoms): 3,008 s on 16 vCPUs (Intel Xeon)."]}